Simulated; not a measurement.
{"formula": "Ag3AuZn6", "space_group": "P2_1/m", "property": "plasma frequency and Fermi velocity", "method": {"name": "r²SCAN", "program": "The DFT code and BoltzTraP2 26.3.1", "known_error": "In our tests on 28 metals, its plasma frequencies missed the measured ones by 13% in the median and were mostly too high, most of all in the magnets Fe and FeSn, at 1.7 and 2.6 times the measured."}, "notes": ["BoltzTraP2 interpolated the bands from 10416 irreducible k-points. The sums over the Fermi surface are at 300 K, without spin–orbit coupling. The plasma frequency is Drude's, unscreened. All electrons are taken to have one mean free path λ, which isn't calculated. Correlations that make electrons heavier are left out."], "structure": {"cell": {"a": 7.477, "b": 4.482, "c": 9.751, "beta": 110.31}, "sites": [["Ag", "2e", 0.0944, 0.25, 0.2268], ["Ag", "2e", 0.2988, 0.25, 0.0241], ["Ag", "2e", 0.6778, 0.25, 0.63], ["Au", "2e", 0.8847, 0.25, 0.4264], ["Zn", "2e", 0.0924, 0.25, 0.7283], ["Zn", "2e", 0.292, 0.25, 0.5305], ["Zn", "2e", 0.4993, 0.25, 0.3238], ["Zn", "2e", 0.4998, 0.25, 0.834], ["Zn", "2e", 0.6956, 0.25, 0.1348], ["Zn", "2e", 0.8964, 0.25, 0.9331]], "relaxed_in": "r²SCAN", "starting_structure": "a calculated one from the Alexandria database"}, "values": {"plasma_frequency_eV": 7.41, "rms_fermi_velocity_1e5_m_per_s": 11.4, "resistivity_times_mean_free_path_1e-16_ohm_m2": 10.7, "lowest_plasma_frequency_eV": 6.59, "highest_plasma_frequency_eV": 8.39, "resistivity_times_mean_free_path_along_best_axis_1e-16_ohm_m2": 8.69, "resistivity_times_mean_free_path_along_worst_axis_1e-16_ohm_m2": 12.9}, "ground_state": {"method": "r²SCAN", "program": "dft", "energy_above_hull_meV_per_atom": 34, "magnetic_order": "none"}, "notes_on_the_results": {"notes": ["The plasma frequency is 8.39 eV along b, 7.15 at 4° from the normal to the bc plane and 6.59 at 4° from c, with a root mean square of 7.41. On their own k-mesh, these sums have 0.25 states per eV and atom at the Fermi level.", "The resistivity times λ is 8.69 × 10⁻¹⁶ Ω m² along b, 11.5 at 2° from the normal to the bc plane and 12.9 at 2° from c, with a harmonic mean of 10.7."]}, "run_times": {"this_property": ["r²SCAN single point with band energies, 29 runs (20 atoms, 144 k-points): from 26 s (bands at 77 k-points) to 2.5 min (bands at 744 k-points) on 16 vCPUs, summing to 44 min.", "BoltzTraP2, band interpolation and Boltzmann transport, 4 runs (20 atoms, 9 bands): from 9 s (77 irreducible k-points) to 25 s (1,408 irreducible k-points) on 4 vCPUs (AMD EPYC), summing to 62 s.", "BoltzTraP2, band interpolation and Boltzmann transport, 2 runs (20 atoms, 9 bands): 47 s (3,720 irreducible k-points) and 5.0 min (10,416 irreducible k-points) on 32 vCPUs.", "Together these used 15 vCPU-hours."]}}